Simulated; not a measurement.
{"formula": "Ag2Sc2GeO6", "space_group": "C2/m", "property": "effective masses", "method": {"name": "r²SCAN without spin–orbit coupling or phonons, as the bare bands' conductivity masses, averaged over each edge's carriers at 300 K", "program": "The DFT code and BoltzTraP2 26.3.1", "known_error": "In our tests against HSE06 with spin–orbit coupling, r²SCAN's mean masses were 8% off for the electrons of 12 semiconductors and 13% off for the holes of nine, which were mostly too light."}, "notes": ["A carrier's mass is the harmonic mean over directions.", "The distance to the next band is the least at one k-point, among the states within 0.1 eV of the edge.", "Coordinates of k are in the reciprocal axes of the conventional cell.", "The remaining notes are on the crystal's structure and ground state.", "r²SCAN puts Cu's and Ag's filled d levels too high, so such a compound's gap is typically 0.8 to 1.5 eV too narrow, and can close."], "values": {"electron_mass_mₑ": 0.64, "electron_masses_by_direction_mₑ": {"at 6° from the normal to the ab plane": 0.41, "across that direction": 0.9}, "electron_density_of_states_mass_mₑ": 0.67, "effective_density_of_conduction_states_at_300_K_per_cm3": 1.4e+19, "conduction_bottom_at": "Γ", "distance_to_the_next_conduction_band_eV": 1.36, "hole_mass_mₑ": 1.6, "hole_masses_by_direction_mₑ": {"at 7° from [10−1]": 1.1, "along b": 1.8, "at 3° from [101]": 2.3}, "hole_density_of_states_mass_mₑ": 1.6, "effective_density_of_valence_states_at_300_K_per_cm3": 5e+19, "valence_top_at": "zone-boundary point k = (0, 0, 0.5)", "distance_to_the_next_valence_band_eV": 1.15}, "structure": {"cell": {"a": 5.334, "b": 9.336, "c": 6.272, "beta": 99.34}, "sites": [["Ag", "4g", 0, 0.1589, 0], ["Sc", "4h", 0, 0.3379, 0.5], ["Ge", "2c", 0, 0, 0.5], ["O", "4i", 0.3304, 0, 0.6522], ["O", "8j", 0.1175, 0.1554, 0.3346]], "relaxed_in": "r²SCAN", "starting_structure": "a calculated one from the Alexandria database"}, "ground_state": {"method": "r²SCAN", "program": "dft", "energy_above_hull_meV_per_atom": 88, "magnetic_order": "none"}, "run_times": {"this_property": ["r²SCAN single point with band energies (11 atoms, 75 k-points, bands at 114 k-points): 13 s on 4 vCPUs (AMD EPYC).", "r²SCAN single point with band energies, 4 runs (11 atoms, 75 k-points): from 7 s (bands at 261 k-points) to 9 s (bands at 320 k-points) on 16 vCPUs (AMD EPYC), summing to 31 s.", "BoltzTraP2, band interpolation and Boltzmann transport (11 atoms, 2 bands, 598 irreducible k-points): 9 s on 4 vCPUs (AMD EPYC).", "Together these used 9.7 vCPU-minutes."]}}